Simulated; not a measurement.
{"title": "C₂H₅* → C₂H₅(g), at a surface As atom on GaAs(001)-β2(2×4)", "sort": "desorption of a radical", "process": "epitaxy on GaAs from the vapour, or its doping, pretreatment or contamination", "equation": "C₂H₅* → C₂H₅(g)", "surface": "GaAs(001)-β2(2×4): two As dimers on top and one in a trench. It is clean but for the reacting site. The site is the two atoms of one dimer (As and As), of which the first bears C₂H₅ and the second nothing. The step takes place at the first of those two atoms. That dimer is a top one. In the equation, * marks a group on the surface.", "series": [{"series": "desorption of a radical, as the reaction changes (crystal: GaAs; face: (001)-β2(2×4); cover of the other sites: none; other atom's group: nothing; at a surface As atom)", "what_changes": "the reaction", "here": "C₂H₅* → C₂H₅(g)"}, {"series": "desorption of a radical, as the face changes (reaction: C₂H₅* → C₂H₅(g); crystal: GaAs; cover of the other sites: none; other atom's group: nothing)", "what_changes": "the face", "here": "(001)-β2(2×4), at a surface As atom"}, {"series": "desorption of a radical, as the crystal changes (reaction: C₂H₅* → C₂H₅(g); face: (001)-β2(2×4); cover of the other sites: none; other atom's group: nothing; at a surface As atom)", "what_changes": "the crystal", "here": "GaAs"}, {"series": "desorption of a radical, as the site changes (reaction: C₂H₅* → C₂H₅(g); crystal: GaAs; face: (001)-β2(2×4); cover of the other sites: none; other atom's group: nothing)", "what_changes": "the site", "here": "at a surface As atom"}], "method": {"slab": "The slab has 7 atomic layers, and was built at the bulk's r²SCAN+rVV10 lattice constants. Its lowest two layers are held, as is the underside's ending of H on three dangling bonds in four. The top's reconstruction and cover were chosen, and weren't tested against others. For this record DFT relaxed all but the 56 held atoms of the slab's 131 (Ga₄₄As₅₆C₂H₂₉), in a periodic cell of 15.97 by 15.97 Å at 90° (2.55 nm²) that is 25 Å high.", "dft": "Plane-wave PAW DFT in our DFT code, with a cutoff of 510 eV (around which the plane waves fade out), the single k-point (0.25, 0.25), Gaussian smearing of 0.02 eV and a dipole correction. Each gas is one molecule in a box, at the same cutoff. Structures were converged on r²SCAN+rVV10's own forces, to 0.03 eV/Å unless a doubt says otherwise, by our optimiser, in which a learned potential only chooses the next point. Each energy is then a single point with a search for lower electronic states, magnetic ones included. The values in HSE06-D3(BJ), rev-vdW-DF2, RPBE and ωB97M-V are such single points on r²SCAN+rVV10's structures, and not those methods' own minima or saddles. RPBE has no dispersion term, so can put a state that dispersion binds, as it does a large adsorbed molecule, far too high.", "search": "Where a state's sites or forms were searched, that was done with the potential PET-MAD (PET-MAD-S 1.6, learned from r²SCAN without spin), with D3(BJ) added. DFT relaxed the lowest few, and its lowest is given, passing over any that were seen to have split or swapped atoms. A lower form may exist.", "warnings": "The optimiser's points go through the program's interface for dynamics, which can warn of a trajectory's energy whenever the search jumps to an unrelated structure. A real change of electronic state at a given structure shows against its single point, and is then listed as a doubt."}, "known_errors": ["Too few measurements were found to check this sort of step. Against the measured barrier to methyl's desorption from GaAs(001), whose face and coverage needn't be ours, r²SCAN+rVV10 was 0.37 eV too low (19% of its size). On the same structures the error was 0.26 eV (13%) in HSE06-D3(BJ), 0.36 eV (18%) in rev-vdW-DF2, 0.74 eV (38%) in RPBE.", "On our structures, mostly of non-metals, VASP's single points repeated 133 of r²SCAN+rVV10's barriers to 0.008 eV on average (1% of their mean size), and 159 reaction energies to 0.012 eV (1%). A finer k-mesh moved such values by under 0.01 eV on average (under 1%), and by 0.17 eV at most.", "Energies are electronic ones, extrapolated to no smearing, with no zero-point, thermal or entropy terms and no spin–orbit coupling. They hold for this slab and coverage, and the slab's size wasn't varied for this case."], "values": [{"quantity": "desorption energy", "definition": "The energy that it takes to break the As–C bond and carry the radical to the gas, with the surface relaxed before and after. No path between the two was calculated.", "eV": {"r²SCAN+rVV10": 1.34, "HSE06-D3(BJ)": 1.47, "rev-vdW-DF2": 1.39, "RPBE": 0.91}, "agreement": "The slab's 3 methods with dispersion agree on the sign, and span 0.13 eV, or 10% of r²SCAN+rVV10's value. RPBE, without dispersion, has the same sign as r²SCAN+rVV10."}], "states": {"about": "All of these are r²SCAN+rVV10's, unless a key names another method. An atom's number is its place in the cell, and a bonded neighbour is any atom within about 1.3 times the sum of the covalent radii, which at a saddle can be a mere contact. Bader's charges are left out where their basins were doubtful, and on a slab with covalent bonds between like atoms, where their signs can mislead. Löwdin's are on another scale, and are too positive by the electrons that their orbitals miss, as their mean shows. Atoms' moments are Hirshfeld's. A slab's gap and edges are those of the whole thin slab at its k-points, surface states and underside included, so they aren't the material's own. Those points omit Γ, so they can overstate even the slab's gap, and serve only to compare states. Where a molecule has no bound empty level, its LUMO is a state of its box. The dipole is the whole cell's, and is positive where its positive end is on top.", "each": [{"state": "the surface before", "formula": "Ga₄₄As₅₆C₂H₂₉", "forms_relaxed_by_dft": 2, "bonded_neighbours_Å": {"As4": "C125 1.97, As6 2.48, Ga13 2.50, Ga14 2.52", "C125": "H130 1.09, H131 1.09, C126 1.52, As4 1.97"}, "loewdin_charges_e": {"As4": 0.33, "C125": -0.4, "mean of all atoms": 0.03}, "moments_muB": {"cell": 1.0, "Ga14": 0.48}, "gap_eV": {"r²SCAN+rVV10": 0.85, "HSE06-D3(BJ)": 1.14}, "band_edges_from_the_vacuum_eV": {"r²SCAN+rVV10": {"highest_filled": -4.73, "lowest_empty": -3.87}, "HSE06-D3(BJ)": {"highest_filled": -4.83, "lowest_empty": -3.69}}, "dipole_e_Å": -0.43, "positions_Å": "As4 8.03 6.84 15.26; As6 8.02 9.31 15.59; Ga13 5.95 6.18 14.04; Ga14 10.17 6.11 14.15; C125 7.94 6.20 17.12; C126 9.14 6.60 17.96; H130 7.01 6.59 17.54; H131 7.84 5.12 17.04"}, {"state": "the surface after", "formula": "Ga₄₄As₅₆H₂₄", "forms_relaxed_by_dft": 2, "bonded_neighbours_Å": {"As4": "Ga14 2.39, Ga13 2.52, As6 2.51"}, "loewdin_charges_e": {"As4": -0.03, "mean of all atoms": 0.03}, "gap_eV": {"r²SCAN+rVV10": 1.57, "HSE06-D3(BJ)": 2.01}, "band_edges_from_the_vacuum_eV": {"r²SCAN+rVV10": {"highest_filled": -5.35, "lowest_empty": -3.77}, "HSE06-D3(BJ)": {"highest_filled": -5.56, "lowest_empty": -3.55}}, "dipole_e_Å": -0.84, "positions_Å": "As4 8.02 6.72 15.61; As6 8.01 9.23 15.62; Ga13 6.07 6.19 14.10; Ga14 9.47 6.13 13.81"}, {"state": "C₂H₅ in the gas", "formula": "C₂H₅", "bonded_neighbours_Å": {"C1": "H6 1.08, H7 1.08, C2 1.48"}, "loewdin_charges_e": {"C1": -0.3, "mean of all atoms": 0.04}, "moments_muB": {"molecule": 1.0, "C1": 0.74}, "homo_lumo_gap_eV": {"r²SCAN+rVV10": 3.42, "HSE06-D3(BJ)": 4.01}}]}, "run_times": ["relaxations with the learned potential PET-MAD and D3(BJ), 2 runs (124 to 131 atoms): 31 to 56 s each on 8 vCPUs (AMD EPYC, Intel Xeon).", "a run of our DFT code that needed more memory, 2 runs (131 atoms): 426 to 1,372 s each on 16 vCPUs (AMD EPYC).", "r²SCAN+rVV10 relaxation in our DFT code, with the learned potential PET-MAD choosing the steps, 2 runs (131 atoms): 295 to 799 s each on 32 vCPUs (AMD EPYC).", "r²SCAN+rVV10 single point in our DFT code, with a search for lower electronic states, 4 runs (124 to 131 atoms): 188 to 307 s each on 16 vCPUs (AMD EPYC).", "rev-vdW-DF2 single point in our DFT code, with a search for lower electronic states, 2 runs (124 to 131 atoms): 120 to 256 s each on 16 vCPUs (AMD EPYC).", "RPBE single point in our DFT code, with a search for lower electronic states, 2 runs (124 to 131 atoms): 113 to 238 s each on 16 vCPUs (AMD EPYC).", "HSE06-D3(BJ) single point in our DFT code, with a search for lower electronic states, 2 runs (124 to 131 atoms): 36 to 38 s each on one H200.", "r²SCAN+rVV10 relaxation in our DFT code, with the learned potential PET-MAD choosing the steps, 2 runs (124 atoms): 70 to 178 s each on 16 vCPUs (AMD EPYC).", "ωB97M-V single point in our DFT code, with a search for lower electronic states (124 atoms): 102 s on one H100.", "r²SCAN+rVV10 relaxation of a molecule in our DFT code, with the learned potential PET-MAD choosing the steps (7 atoms): 41 s on 8 vCPUs (AMD EPYC).", "r²SCAN+rVV10 single point of a molecule in our DFT code, with a search for lower electronic states (7 atoms): 25 s on 8 vCPUs (AMD EPYC).", "rev-vdW-DF2 single point of a molecule in our DFT code, with a search for lower electronic states (7 atoms): 16 s on 8 vCPUs (AMD EPYC).", "RPBE single point of a molecule in our DFT code, with a search for lower electronic states (7 atoms): 10 s on 8 vCPUs (AMD EPYC).", "HSE06-D3(BJ) single point of a molecule in our DFT code, with a search for lower electronic states (7 atoms): 13 s on 8 vCPUs (AMD EPYC).", "ωB97M-V single point of a molecule in our DFT code, with a search for lower electronic states (7 atoms): 29 s on 8 vCPUs (AMD EPYC)."]}